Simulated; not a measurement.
{"formula": "CaGe(BO3)2", "space_group": "C2/c", "property": "orbital make-up of the electronic states", "method": {"name": "r²SCAN, with Löwdin's projections of the states", "program": "our DFT code", "known_error": "In our tests on 61 crystals, our DFT code and VASP agreed within 0.05 eV on a centre and 1 point on a share nine times in ten, but another choice of orbitals often changes a share by 10 to 60% of itself, and typically moves a centre by 0.1 eV, or by 0.3 for an early metal's d and 0.7 for a metal's p."}, "notes": ["Our DFT code projects the states on free atoms' orbitals, made orthogonal by Löwdin's method, and our own script averages over energy, so counts and shares are approximate.", "A shell's centre is the mean energy of the middle 80% of its filled states, over all its element's atoms, and its marks are the means around their 10% and 90% points. Its count includes its share of the bonds, so a formally empty shell has one too.", "What a shell has below the lowest energy that is counted, as in the 2s bands of N, O and F, is left out, so its count can be short.", "Energies are from the valence-band top, and states are counted down to −12 eV, or −17 for Ge 4s. A shell may have gaps between its marks, so its centre is a mean and needn't be a level. Weight in a distant band can pull a mark far out, and the centre too.", "The shares of the highest filled and the lowest empty state are means over any states that are degenerate with them. Those within 0.3 eV can differ, since a flatter band nearby can outweigh that state.", "The empty d shell of Ca is projected on for the shares, and not for the counts.", "The d shell of Ca is wide enough to take in part of the neighbours' states, so its weight in the filled states can be too high.", "The remaining notes are on the crystal's structure and ground state.", "The gap in r²SCAN is typically 20 to 30% too narrow, by our tests."], "caution": "Some of these results are doubtful; see the notes after them.", "values": {"filled_shells": {"Ge 4s": {"electrons_per_atom": 0.6, "centre_eV": -8.65, "lower_mark_eV": -9.4, "upper_mark_eV": -4.2}, "Ge 4p": {"electrons_per_atom": 1.0, "centre_eV": -5.61, "lower_mark_eV": -7.1, "upper_mark_eV": -2.3}, "B 2p": {"electrons_per_atom": 1.0, "centre_eV": -4.48, "lower_mark_eV": -6.8, "upper_mark_eV": -2.4}, "O 2p": {"electrons_per_atom": 5.0, "centre_eV": -2.84, "lower_mark_eV": -6.7, "upper_mark_eV": -0.6}}, "shares_within_0.3_eV_of_the_valence_band_top_percent": {"O 2p": 97, "Ca 3d": 1, "B 2p": 1, "the rest": 1}, "shares_within_0.3_eV_of_the_conduction_band_bottom_percent": {"Ge 4s": 30, "O 2p": 13, "B 2p": 6, "Ca 3d": 3, "the rest": 46}, "shares_of_the_highest_filled_state_percent": {"O 2p": 97, "Ca 3d": 1, "B 2p": 1, "the rest": 1}, "shares_of_the_lowest_empty_state_percent": {"Ge 4s": 27, "O 2p": 10, "B 2p": 3, "Ca 3d": 2, "the rest": 59}}, "structure": {"cell": {"a": 7.962, "b": 8.866, "c": 5.937, "beta": 104.16}, "sites": [["Ca", "4e", 0, 0.1079, 0.25], ["Ge", "4e", 0, 0.6887, 0.25], ["B", "8f", 0.2056, 0.407, 0.2016], ["O", "8f", 0.0924, 0.3073, 0.0689], ["O", "8f", 0.1325, 0.1416, 0.6767], ["O", "8f", 0.1787, 0.4426, 0.7253]], "relaxed_in": "r²SCAN", "starting_structure": "a calculated one from the Alexandria database"}, "ground_state": {"method": "r²SCAN", "program": "our DFT code", "energy_above_hull_meV_per_atom": 54, "magnetic_order": "none"}, "notes_on_the_results": {"notes": ["The rest of the states lies in shells that aren't named, such as most elements' outer s, or in no orbital, as between the atoms. At the conduction-band bottom it is so large that the named shells are a poor description. Most metals' empty p shells aren't projected on, so their neighbours' counts and shares take in part of that weight."]}, "run_times": {"this_property": ["Our DFT code, r²SCAN single point with density of states, 2 runs (20 atoms, 5×5×5 k-mesh, 10×10×10 k-mesh for the density of states): 29 to 36 s each on 16 vCPUs (AMD EPYC).", "Of these, the runs added for the analysis of the shells (methods run: r²SCAN) used 7.7 vCPU-minutes.", "Of these, the runs added for the analysis of the band edges (methods run: r²SCAN) used 9.6 vCPU-minutes.", "A calculation may also rest on runs that weren't added for it."]}}